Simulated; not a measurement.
{"formula": "RbSbSeS", "space_group": "P-1", "property": "effective masses", "method": {"name": "r²SCAN+rVV10 without spin–orbit coupling or phonons, as the bare bands' conductivity masses, averaged over each edge's carriers at 300 K", "program": "The DFT code and BoltzTraP2 26.3.1", "known_error": "In our tests against HSE06 with spin–orbit coupling, r²SCAN's mean masses were 8% off for the electrons of 12 semiconductors and 13% off for the holes of nine, which were mostly too light."}, "notes": ["A carrier's mass is the harmonic mean over directions.", "The distance to the next band is the least at one k-point, among the states within 0.1 eV of the edge.", "Spin–orbit coupling on its heavy atoms can change the masses markedly.", "Coordinates of k are in the reciprocal axes of the conventional cell.", "The remaining notes are on the crystal's structure and ground state.", "The gap in r²SCAN+rVV10 is typically 20 to 30% too narrow, by our tests."], "structure": {"cell": {"a": 6.501, "b": 6.821, "c": 7.033, "alpha": 113.93, "beta": 106.69, "gamma": 93.77}, "sites": [["Rb", "2i", 0.1568, 0.3606, 0.2485], ["Sb", "2i", 0.4187, 0.0926, 0.7688], ["Se", "2i", 0.2109, 0.8839, 0.2957], ["S", "2i", 0.3582, 0.7423, 0.7781]], "relaxed_in": "r²SCAN+rVV10", "starting_structure": "a calculated one from the Open Quantum Materials Database"}, "values": {"electron_mass_mₑ": 0.51, "electron_masses_by_direction_mₑ": {"at 9° from a": 0.21, "at 15° from b": 1.3, "at 16° from the normal to the ab plane": 4.0}, "electron_density_of_states_mass_mₑ": 1.4, "effective_density_of_conduction_states_at_300_K_per_cm3": 4.1e+19, "conduction_bottom_at": "near k = (0.46, −0.54, 0.33)", "distance_to_the_next_conduction_band_eV": 0.14, "hole_mass_mₑ": 2.8, "hole_masses_by_direction_mₑ": {"at 15° from [11−1]": 1.6, "at 11° from [1−10]": 3.7, "at 10° from [111]": 5.3}, "hole_density_of_states_mass_mₑ": 2.9, "effective_density_of_valence_states_at_300_K_per_cm3": 1.3e+20, "valence_top_at": "zone-boundary point k = (0.5, −0.5, 0)", "distance_to_the_next_valence_band_eV": 0.23}, "ground_state": {"method": "r²SCAN+rVV10", "program": "dft", "energy_above_hull_meV_per_atom": 17, "magnetic_order": "none"}, "run_times": {"this_property": ["r²SCAN+rVV10 single point with band energies, 5 runs (8 atoms, 36 k-points): from 6 s (bands at 252 k-points) to 19 s (bands at 320 k-points) on 16 vCPUs, summing to 49 s.", "r²SCAN+rVV10 single point with band energies (8 atoms, 36 k-points, bands at 1 k-point): 8 s on 4 vCPUs (AMD EPYC).", "BoltzTraP2, band interpolation and Boltzmann transport (8 atoms, 4 bands, 599 irreducible k-points): 9 s on 4 vCPUs (AMD EPYC).", "Together these used 14 vCPU-minutes."]}}